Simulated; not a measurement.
{"formula": "YSn", "space_group": "Pnma", "property": "relaxed structure and formation energy", "method": {"name": "r²SCAN", "program": "dft", "known_error": "On alloys and other crystals with few anions or none in our tests, it missed measured formation enthalpies by 0.05 eV per atom and volumes by 1.5% on average. Its competing phases and elements may have used any of our builds. Put on one zero, their energies agreed within 0.13 meV per atom in nine of ten, but about one magnetic run in fifty ended in another state."}, "notes": ["The values with spin–orbit coupling rest on a further run, with no atom moved. All the others leave it out.", "The hull is built from a list of measured and predicted phases of these elements, in the same method. Most of those were relaxed by a learned potential and then loosely by DFT, which in a few left the potential's cell as it was.", "In our tests the cohesive energies of 22 transition metals missed by 0.4 eV per atom on average, and a compound carries its elements' errors in proportion.", "The states at the Fermi level are averaged over about 0.1 eV.", "The formation energy is relative to hcp Y (ferromagnetic in r²SCAN, unlike the real metal; the moments lower that metal by about 40 meV per Y atom) and grey Sn.", "r²SCAN puts grey tin, the reference for Sn, about 0.1 eV per atom too far below white tin, the metal (against the real difference in Mehl et al., arXiv:2010.07168). So a metal's formation energy can be about 0.1 eV too high for each Sn atom, as our fit to measured intermetallics also finds, with a wide scatter. That changes its energy above the hull only where elemental Sn is a competing phase."], "structure": {"cell": {"a": 8.413, "b": 4.262, "c": 6.139}, "sites": [["Y", "4c", 0.1815, 0.25, 0.1243], ["Sn", "4c", 0.0451, 0.25, 0.6564]], "relaxed_in": "r²SCAN", "before_relaxation": {"source": "a guess, made by putting other elements into a known structure and scaling its cell", "space_group": "Pnma", "cell": {"a": 8.589, "b": 4.183, "c": 6.161}, "sites": [["Y", "4c", 0.1818, 0.25, 0.117], ["Sn", "4c", 0.0366, 0.25, 0.6316]]}}, "values": {"formation_energy_eV_per_atom": -0.84, "energy_above_hull_meV_per_atom": 13, "cohesive_energy_eV_per_atom": 4.53, "band_gap_eV": 0.0, "states_at_fermi_level_per_eV_per_atom": 0.44, "unenhanced_sommerfeld_coefficient_mJ_per_K2_per_mol_of_atoms": 1.04, "density_g_per_cm3": 6.26, "volume_Å3_per_atom": 27.52, "magnetic_order": "none", "formation_energy_with_spin_orbit_eV_per_atom": -0.841, "band_gap_with_spin_orbit_eV": 0.0, "states_at_fermi_level_with_spin_orbit_per_eV_per_atom": 0.44, "dimensions_of_bonding": 3, "is_polar": false, "nearest_neighbours_Å": {"Sn–Sn": 2.97, "Y–Sn": 3.09}, "neighbours": {"Y": "7 Sn at 3.09 to 3.51 Å", "Sn": "2 Sn at 2.97 Å and 7 Y at 3.09 to 3.51 Å"}, "shortest_distances_of_other_pairs_Å": {"Y–Y": 3.91}, "lowest_mixture_of_other_formulas": [{"formula": "Y11Sn10", "space_group": "I4/mmm", "share_of_atoms": 0.875, "formation_energy_eV_per_atom": -0.864, "structure_is_from": "the Materials Project"}, {"formula": "YSn2", "space_group": "Cmcm", "share_of_atoms": 0.125, "formation_energy_eV_per_atom": -0.639, "structure_is_from": "the Materials Project"}], "energy_above_that_mixture_meV_per_atom": -4}, "notes_on_the_results": {"notes": ["DFT reaches this structure both by itself and after a learned potential has taken the relaxation's first steps. No distortion of lower symmetry was looked for, except any that an order of spins or orbitals brings, so the crystal may be unstable against one.", "The crystal lies 13 meV per atom above another structure of this formula, one built by analogy in space group Cmcm. That structure has a formation energy of −0.853 eV per atom and 27.5 Å³ per atom, and is listed with 4 atoms in its primitive cell. On its own mesh of k-points, that structure's gap is zero in r²SCAN.", "No lower state came from starting with parallel spins."]}, "run_times": {"relaxation_and_ground_state": ["The learned potential PET-MAD, first guess at the structure, which DFT may not use (8 atoms): 11 s on 4 vCPUs (AMD EPYC).", "r²SCAN single point, 6 runs (8 atoms): from 12 s (144 k-points, light settings) to 23 s (400 k-points) on 4 vCPUs (AMD EPYC), summing to 1.8 min.", "r²SCAN relaxation, 2 runs (8 atoms): 14 s (180 k-points, 7 steps) and 14 s (400 k-points, 5 steps) on 16 vCPUs (AMD EPYC).", "r²SCAN relaxation (8 atoms, 80 k-points, 5 steps): 16 s on 4 vCPUs (AMD EPYC).", "r²SCAN single point with band energies (8 atoms, 210 k-points, bands at 205 k-points): 8 s on 16 vCPUs (AMD EPYC).", "r²SCAN single point with density of states (8 atoms, 108 k-points, 864-point k-mesh for the density of states): 9 s on 16 vCPUs (AMD EPYC).", "r²SCAN+SOC single point with density of states (8 atoms, 108 k-points, 864-point k-mesh for the density of states): 26 s on 16 vCPUs (AMD EPYC).", "Together these used 28 vCPU-minutes."]}}